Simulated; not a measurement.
{"layers_of": "N(CH3)2", "formula": "C2H6N", "series": "Only the coverage changes.", "face": "Mo(321)", "about": "Part of a network of reactions for the thermal atomic layer deposition of Mo on itself. The slab was cut from the crystal at rev-vdW-DF2's lattice (a = 3.149 Å), and is 8.2 Å thick, with its lowest 45% of atoms held. It has narrow (110) terraces, between close-packed steps. In rev-vdW-DF2's tests of this slab with Cl, CO and an adatom, a finer k-mesh than the energies' moved an energy of adsorption by up to 0.02 eV (0.9%), a wider cell (where the site was the same) by 0.010 eV (0.5%), and more held layers by 0.007 eV (0.4%), where the percentages are of those energies' mean size.", "method": "Plane-wave PAW DFT in our DFT code. rev-vdW-DF2 made the structures and vibrations, from starts that learned potentials proposed, and r²SCAN+rVV10, optB88-vdW and RPBE are single points on those structures. optB88-vdW is close kin to rev-vdW-DF2, so their agreement shows little. RPBE has no dispersion, so it binds large fragments too weakly, to the slab and to each other. A star marks what is adsorbed. Energies are electronic, with no zero-point energy unless they say so. PET-MAD ran with D3 dispersion. The slab is Mo66, with its lowest 30 atoms held, in a cell of 1.11 nm² by 25 Å, with a dipole correction. Its k-mesh is 2×2 shifted for structures and 3×3 for energies, which are extrapolated from a Gaussian smearing of 0.2 eV. Each energy had a search for lower electronic states. rev-vdW-DF2's also tested for a magnet, and the other methods have spin only where it found one. Each layer is the lowest that was found with every copy whole and touching the slab, and with no atom of the slab over about 1.8 Å from its site. It has to repeat with the cell, so an order that doesn't fit is missed. Copies may not come within bonding distance, of about 1.25 single bonds, except by metal, Si or B atoms, or as bare P. Nothing here tests a layer against breaking up, or against a compound of the film.", "known_errors": ["Against 9 binding energies of H, O and small molecules on Ru, Rh and Ir, derived from measurements, the mean absolute error was 0.33 eV (29% of the mean size) in rev-vdW-DF2, 0.49 (43%) in r²SCAN+rVV10, 0.33 (29%) in optB88-vdW and 0.29 (25%) in RPBE. In rev-vdW-DF2, all of them were too strong. RPBE's error is mostly that of NH₃ and two alkanes, which it binds too weakly or not at all. In rev-vdW-DF2, 7 differences between them of over 0.2 eV (0.61 on average) were 25% off, and 100% had the right sign. So rev-vdW-DF2 missed our pass mark (0.2 eV and 25%, with differences under 50% off and 85% right in sign). Trends between faces are barely tested. No measured case had a halogen, a precursor or a large ligand, or was on Mo or a compound.", "Against the 7 densest layers seen in vacuum on Ru and Rh, the mean absolute error was 0.10 of a layer (17% of the mean size) in rev-vdW-DF2, 0.14 (23%) in r²SCAN+rVV10, 0.10 (17%) in optB88-vdW and 0.08 (14%) in RPBE. Ours end where one more molecule binds by under 30 kT, partly at assumed temperatures, and Cl's and Br's were 56% and 31% too dense in rev-vdW-DF2, though slow sticking may limit the measured ones. Against 2 measured falls of binding with coverage on Ru, the mean absolute error was 0.18 eV (41% of the mean size) in rev-vdW-DF2, 0.15 (34%) in r²SCAN+rVV10, 0.18 (40%) in optB88-vdW and 0.07 (16%) in RPBE. So rev-vdW-DF2 met our pass mark (20% in the layers, and 0.2 eV and 50% in the falls). No measured case was of a large ligand, or on Mo or a compound.", "For 42 random fragments and faces, a search twice as long from another seed differed by 0.010 eV a copy on average over 216 counts (4% of their mean change with coverage), and 0.24 at worst, where no atom of the slab had moved by over 0.8 Å. Where one had, it was 0.037 eV a copy on average over 69 counts (11% of their mean change with coverage), and 0.23 at worst.", "In 54 random cases with no spin in the narrower cells, VASP's r²SCAN+rVV10 gave the changes in a copy's mean energy with coverage within 0.011 eV of this program's on average (2.4% of their mean size), and 0.05 eV at worst."], "search": "At each count the learned potential PET-MAD began 48 to 96 relaxations, of ordered and random arrangements and of changes to the lowest. Another learned potential also ranked the lowest, with short anneals. DFT relaxed up to 4 of each count, and a lower one may exist.", "reaction": "2 CH4(g) + NH3(g) → N(CH3)2* + 2.5 H2(g)", "how_to_read": "A further copy's energy is the mean for those added since the row before. Structures have z from the clean slab's highest atom, and leave out H. Distances between copies leave out H.", "clean_face_in_rev-vdW-DF2": {"sides_Å": [[9.96, 0.0], [-1.99, 11.18]], "repeats_of_its_smallest_cell": 6, "work_function_eV": 4.45, "highest_atoms_Å": "Mo 5.02 -0.02 -2.32; Mo 5.02 9.29 -2.31; Mo 3.02 1.84 -2.32; Mo 7.01 7.43 -2.32; Mo -0.96 5.56 -2.31; Mo 1.03 3.70 -2.32; Mo 6.00 2.38 -1.45; Mo 7.99 0.52 -1.45; Mo 4.01 4.24 -1.45; Mo 7.99 9.83 -1.45; Mo 0.03 7.97 -1.45; Mo 2.02 6.10 -1.45; Mo 0.97 10.40 -0.74; Mo 2.96 8.54 -0.74; Mo 0.97 1.08 -0.74; Mo 4.95 6.67 -0.74; Mo 6.94 4.81 -0.74; Mo 8.93 2.95 -0.74; Mo 3.97 10.88 0.00; Mo 5.96 9.02 0.00; Mo 3.96 1.57 0.00; Mo 7.95 7.16 0.00; Mo -0.02 5.30 0.00; Mo 1.97 3.43 0.00"}, "layers": [{"copies": 1, "per_nm²": 0.9, "each_further_copy_eV": {"rev-vdW-DF2": 0.02, "r²SCAN+rVV10": 0.1, "optB88-vdW": -0.05, "RPBE": 1.08, "range": "1.13 eV, 362% of their mean size (0.15 eV without RPBE)", "signs": "differ"}, "in_rev-vdW-DF2": {"copies_by_their_bonds": {"N to 2 Mo": 1}, "bonds_to_the_slab_Å": {"N–Mo": "2.15 to 2.17"}, "mean_bader_charge_e": -0.51, "work_function_eV": 4.04, "largest_move_of_a_slab_atom_Å": 0.1, "structure_Å": "C 6.31 7.36 2.71; N 7.07 8.18 1.75; C 7.92 9.14 2.49"}}, {"copies": 2, "per_nm²": 1.8, "each_further_copy_eV": {"rev-vdW-DF2": -0.03, "r²SCAN+rVV10": 0.05, "optB88-vdW": -0.11, "RPBE": 1.05, "range": "1.16 eV, 374% of their mean size (0.16 eV without RPBE)", "signs": "differ"}, "mean_of_all_copies_eV": {"rev-vdW-DF2": 0.0, "r²SCAN+rVV10": 0.08, "optB88-vdW": -0.08, "RPBE": 1.07}, "in_rev-vdW-DF2": {"copies_by_their_bonds": {"N to 2 Mo": 2}, "bonds_to_the_slab_Å": {"N–Mo": "2.16 to 2.18"}, "to_the_nearest_other_copy_Å": "4.78", "mean_bader_charge_e": -0.52, "work_function_eV": 3.73, "largest_move_of_a_slab_atom_Å": 0.11, "structure_Å": "C 6.31 7.37 2.71; N 7.08 8.19 1.75; C 7.92 9.15 2.48; C 0.36 3.63 2.73; N 1.12 4.44 1.76; C 1.97 5.40 2.50"}}, {"copies": 3, "per_nm²": 2.7, "each_further_copy_eV": {"rev-vdW-DF2": -0.03, "r²SCAN+rVV10": 0.04, "optB88-vdW": -0.13, "RPBE": 1.05, "range": "1.18 eV, 378% of their mean size (0.17 eV without RPBE)", "signs": "differ"}, "mean_of_all_copies_eV": {"rev-vdW-DF2": -0.01, "r²SCAN+rVV10": 0.06, "optB88-vdW": -0.1, "RPBE": 1.06}, "in_rev-vdW-DF2": {"copies_by_their_bonds": {"N to 2 Mo": 3}, "bonds_to_the_slab_Å": {"N–Mo": "2.16 to 2.18"}, "to_the_nearest_other_copy_Å": "4.80", "mean_bader_charge_e": -0.54, "work_function_eV": 3.5, "largest_move_of_a_slab_atom_Å": 0.11, "structure_Å": "C 4.36 -0.08 2.73; N 5.11 0.73 1.76; C 5.96 1.70 2.49; C 0.38 3.64 2.73; N 1.13 4.46 1.76; C 1.98 5.42 2.49; C 6.35 7.37 2.74; N 7.10 8.18 1.76; C 7.95 9.15 2.49"}}, {"copies": 4, "per_nm²": 3.6, "each_further_copy_eV": {"rev-vdW-DF2": 0.36, "r²SCAN+rVV10": 0.48, "optB88-vdW": 0.23, "RPBE": 1.84, "range": "1.61 eV, 221% of their mean size (0.25 eV without RPBE)", "signs": "agree"}, "mean_of_all_copies_eV": {"rev-vdW-DF2": 0.08, "r²SCAN+rVV10": 0.17, "optB88-vdW": -0.01, "RPBE": 1.25}, "in_rev-vdW-DF2": {"copies_by_their_bonds": {"N to 2 Mo": 4}, "bonds_to_the_slab_Å": {"N–Mo": "2.12 to 2.21"}, "to_the_nearest_other_copy_Å": "3.10", "mean_bader_charge_e": -0.52, "work_function_eV": 3.26, "largest_move_of_a_slab_atom_Å": 0.26, "structure_Å": "C 3.74 3.85 2.50; N 3.01 2.76 1.83; C 2.13 2.09 2.81; C 7.72 9.44 2.51; N 6.99 8.35 1.83; C 6.11 7.68 2.80; C 4.61 -0.31 2.75; N 5.24 0.61 1.79; C 6.22 1.45 2.51; C -1.37 5.28 2.75; N -0.73 6.20 1.79; C 0.25 7.04 2.50"}}, {"copies": 5, "per_nm²": 4.5, "each_further_copy_eV": {"rev-vdW-DF2": 1.34, "r²SCAN+rVV10": 1.32, "optB88-vdW": 1.25, "RPBE": 3.22, "range": "1.97 eV, 111% of their mean size (0.09 eV without RPBE)", "signs": "agree"}, "mean_of_all_copies_eV": {"rev-vdW-DF2": 0.33, "r²SCAN+rVV10": 0.4, "optB88-vdW": 0.24, "RPBE": 1.65}, "in_rev-vdW-DF2": {"copies_by_their_bonds": {"N to 2 Mo": 5}, "bonds_to_the_slab_Å": {"N–Mo": "2.11 to 2.29"}, "to_the_nearest_other_copy_Å": "2.89 to 3.00", "mean_bader_charge_e": -0.52, "work_function_eV": 3.07, "largest_move_of_a_slab_atom_Å": 0.25, "structure_Å": "C -1.31 5.84 2.95; N -0.70 6.52 1.81; C 0.22 7.61 2.24; C 4.59 3.33 2.33; N 3.49 2.51 1.79; C 3.03 1.60 2.85; C 7.32 8.87 2.86; N 6.71 7.97 1.87; C 5.73 7.08 2.52; C 4.07 10.02 2.85; N 5.01 10.46 1.81; C 5.79 11.60 2.33; C 1.87 4.93 2.81; N 1.01 4.19 1.87; C 0.18 3.18 2.56"}}, {"copies": 6, "per_nm²": 5.4, "each_further_copy_eV": {"rev-vdW-DF2": 2.21, "r²SCAN+rVV10": 2.37, "optB88-vdW": 2.13, "RPBE": 4.19, "range": "2.06 eV, 76% of their mean size (0.24 eV without RPBE)", "signs": "agree"}, "mean_of_all_copies_eV": {"rev-vdW-DF2": 0.64, "r²SCAN+rVV10": 0.73, "optB88-vdW": 0.55, "RPBE": 2.07}, "in_rev-vdW-DF2": {"copies_by_their_bonds": {"N to 2 Mo": 5, "H to 1 Mo; N to 2 Mo": 1}, "bonds_to_the_slab_Å": {"H–Mo": "2.12", "N–Mo": "2.12 to 2.40"}, "to_the_nearest_other_copy_Å": "2.95 to 3.06", "mean_bader_charge_e": -0.54, "work_function_eV": 3.0, "largest_move_of_a_slab_atom_Å": 0.32, "structure_Å": "C 10.20 7.63 2.36; N 9.36 6.54 1.83; C 8.94 5.64 2.92; C 3.69 9.06 2.53; N 4.73 9.90 1.90; C 5.41 10.74 2.91; C 1.49 3.85 3.10; N 1.68 4.57 1.82; C 2.83 5.44 2.08; C 5.98 2.59 2.14; N 5.21 1.38 1.79; C 4.50 0.99 3.02; C -0.62 1.95 1.67; N 0.75 1.61 1.30; C 1.23 0.59 2.22; C 7.09 8.32 3.06; N 6.62 7.64 1.85; C 5.78 6.51 2.28"}}, {"copies": 7, "per_nm²": 6.3, "each_further_copy_eV": {"rev-vdW-DF2": 3.17, "r²SCAN+rVV10": 3.21, "optB88-vdW": 3.21, "RPBE": 5.63, "range": "2.46 eV, 65% of their mean size (0.04 eV without RPBE)", "signs": "agree"}, "mean_of_all_copies_eV": {"rev-vdW-DF2": 1.01, "r²SCAN+rVV10": 1.08, "optB88-vdW": 0.93, "RPBE": 2.58}, "in_rev-vdW-DF2": {"copies_by_their_bonds": {"N to 2 Mo": 5, "C to 1 Mo; H to 1 Mo; N to 2 Mo": 1, "H to 1 Mo; N to 2 Mo": 1}, "bonds_to_the_slab_Å": {"C–Mo": "2.63", "H–Mo": "2.01 to 2.14", "N–Mo": "2.13 to 2.33"}, "to_the_nearest_other_copy_Å": "2.83 to 3.07", "mean_bader_charge_e": -0.55, "work_function_eV": 2.81, "largest_move_of_a_slab_atom_Å": 0.34, "structure_Å": "C 9.57 6.44 3.23; N 8.86 5.89 2.05; C 7.87 4.96 2.61; C 4.06 9.66 2.87; N 5.03 10.11 1.87; C 6.03 10.98 2.48; C 1.46 4.05 3.19; N 1.64 4.59 1.83; C 2.84 5.40 1.99; C 6.00 2.54 2.10; N 5.19 1.34 1.82; C 4.52 1.06 3.10; C -0.49 2.30 1.69; N 0.81 1.76 1.32; C 1.37 0.97 2.42; C 6.82 8.11 3.20; N 6.47 7.62 1.86; C 5.37 6.67 2.06; C 1.58 8.18 1.42; N 0.58 8.95 0.70; C -0.52 9.18 1.62"}}, {"copies": 8, "per_nm²": 7.2, "each_further_copy_eV": {"rev-vdW-DF2": 5.21, "r²SCAN+rVV10": 5.38, "optB88-vdW": 5.25, "RPBE": 7.48, "range": "2.27 eV, 39% of their mean size (0.17 eV without RPBE)", "signs": "agree"}, "mean_of_all_copies_eV": {"rev-vdW-DF2": 1.53, "r²SCAN+rVV10": 1.62, "optB88-vdW": 1.47, "RPBE": 3.19}, "in_rev-vdW-DF2": {"copies_by_their_bonds": {"N to 2 Mo": 4, "N to 1 Mo": 1, "C to 1 Mo; H to 1 Mo; N to 2 Mo": 1, "H to 1 Mo (×2); N to 2 Mo": 1, "C to 1 Mo; H to 1 Mo (×2); N to 2 Mo": 1}, "bonds_to_the_slab_Å": {"C–Mo": "2.45 to 2.59", "H–Mo": "1.99 to 2.12", "N–Mo": "2.10 to 2.37"}, "to_the_nearest_other_copy_Å": "2.86 to 2.94", "mean_bader_charge_e": -0.56, "work_function_eV": 2.79, "largest_move_of_a_slab_atom_Å": 0.37, "structure_Å": "C 4.73 1.83 3.42; N 3.85 1.28 2.40; C 2.80 0.63 3.15; C 9.09 6.07 3.34; N 8.60 5.74 1.99; C 7.65 4.69 2.29; C 3.69 6.06 1.29; N 4.48 5.06 0.64; C 4.78 4.06 1.64; C 7.41 1.68 1.57; N 8.49 1.34 0.66; C 9.47 0.53 1.35; C 0.06 9.48 1.37; N -0.05 8.13 0.91; C 1.04 7.43 1.54; C 6.13 7.28 2.77; N 7.04 8.20 2.06; C 7.77 8.93 3.12; C 5.15 10.38 3.20; N 4.60 9.84 1.96; C 3.35 9.24 2.41; C 1.92 4.69 3.18; N 1.20 4.11 2.02; C 0.44 3.01 2.62"}}, {"copies": 9, "per_nm²": 8.1, "each_further_copy_eV": {"rev-vdW-DF2": 6.4, "r²SCAN+rVV10": 6.46, "optB88-vdW": 6.51, "RPBE": 8.89, "range": "2.49 eV, 35% of their mean size (0.11 eV without RPBE)", "signs": "agree"}, "mean_of_all_copies_eV": {"rev-vdW-DF2": 2.07, "r²SCAN+rVV10": 2.16, "optB88-vdW": 2.03, "RPBE": 3.82}, "in_rev-vdW-DF2": {"copies_by_their_bonds": {"N to 2 Mo": 5, "C to 1 Mo; H to 1 Mo (×2); N to 2 Mo": 3, "H to 1 Mo; N to 2 Mo": 1}, "bonds_to_the_slab_Å": {"C–Mo": "2.40 to 2.63", "H–Mo": "1.89 to 2.16", "N–Mo": "2.15 to 2.51"}, "to_the_nearest_other_copy_Å": "2.77 to 2.84", "mean_bader_charge_e": -0.55, "work_function_eV": 2.75, "largest_move_of_a_slab_atom_Å": 0.52, "structure_Å": "C 0.48 3.58 3.16; N 1.20 4.50 2.27; C 1.79 5.43 3.29; C 4.21 -0.05 3.06; N 5.12 0.67 2.15; C 6.06 1.38 3.06; C 3.82 5.70 1.29; N 3.97 4.39 0.74; C 5.21 3.94 1.30; C -0.17 9.48 1.22; N -0.23 8.11 0.90; C 0.76 7.47 1.72; C 8.09 1.99 1.19; N 7.93 0.63 0.81; C 9.04 0.02 1.46; C 5.02 9.79 3.27; N 4.57 9.49 1.90; C 3.38 8.67 2.02; C 8.79 6.20 3.63; N 8.49 5.61 2.31; C 7.64 4.50 2.74; C 6.06 7.12 2.75; N 6.99 8.08 2.13; C 7.74 8.80 3.18; C 1.74 1.19 2.36; N 2.75 2.17 1.96; C 3.36 2.80 3.13"}}], "denser_layers": "The search stopped once further copies bound over 3.5 eV more weakly than a lone one on PET-MAD. Beyond 7 in the cell further copies bind over 3.5 eV more weakly than a lone one in rev-vdW-DF2, so those rows are forced packings. A real layer may saturate well before that.", "whether_the_methods_agree_on_further_copies": {"margin_eV": 0.05, "on_each_member's_sign": {"agree": 6, "disagree": 2, "too_close_to_tell": 1}, "on_each_pair's_order": {"agree": 33, "disagree": 0, "too_close_to_tell": 3}}, "run_times": ["a search for a fragment's layers with the learned potential PET-MAD (156 atoms): 4,475 s on 16 vCPUs (AMD EPYC).", "anneals by molecular dynamics, and relaxations with a learned potential, and not DFT, 9 runs (75 to 147 atoms): 33 to 129 s each on one shared H100.", "relaxations with a learned potential, and not DFT, 9 runs (75 to 147 atoms): 1 to 4 s each on one shared H100.", "rev-vdW-DF2 relaxation of a slab in our DFT code, 34 runs (66 to 147 atoms): 29 to 726 s each on 16 vCPUs (AMD EPYC, Intel Xeon).", "rev-vdW-DF2 single point on a slab in our DFT code, with a search for lower electronic states, 11 runs (66 to 147 atoms): 16 to 720 s each on 16 vCPUs (AMD EPYC).", "r²SCAN+rVV10 single point on a slab in our DFT code, with a search for lower electronic states, 10 runs (66 to 147 atoms): 117 to 274 s each on 16 vCPUs (AMD EPYC).", "optB88-vdW single point on a slab in our DFT code, with a search for lower electronic states, 10 runs (66 to 147 atoms): 36 to 113 s each on 16 vCPUs (AMD EPYC).", "RPBE single point on a slab in our DFT code, with a search for lower electronic states, 10 runs (66 to 147 atoms): 34 to 124 s each on 16 vCPUs (AMD EPYC, Intel Xeon)."]}